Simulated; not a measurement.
{"formula": "Rb2Y2SnS6", "space_group": "C2/m", "property": "Mössbauer parameters", "of": {"nucleus": "119Sn"}, "method": {"name": "r²SCAN+rVV10", "program": "dft", "known_error": "In our tests its isomer shifts missed 27 measured ones by 0.12 mm/s on average, and its splittings were typically a quarter off, and too large for tin(II)."}, "notes": ["The parameters are for atoms at rest. Velocities are for the γ ray of 23.87 keV. The splitting has the sign of eQVzz, for the excited level's tabulated quadrupole moment Q of −132 mb (Stone, IAEA, INDC(NDS)-0833, 2021).", "The isomer shift is against CaSnO₃ or SnO₂, from the density at the nucleus by a straight line that is fitted to the measured shifts of 27 sites. How well it ranks similar crystals hasn't been tested.", "Spin–orbit coupling is left out, which can move the gradients at and beside Sn. In our tests it moved some heavy elements' by next to nothing, and Bi's in Bi₂Se₃ by over half.", "The remaining notes are on the crystal's structure and ground state.", "The gap in r²SCAN+rVV10 is typically 20 to 30% too narrow, by our tests."], "values": {"sites": {"Sn": {"isomer_shift_mm_per_s": 1.06, "quadrupole_splitting_mm_per_s": 0.21, "Vzz_1e21_V_per_m2": -2.41, "asymmetry": 0.39, "Vzz_axis": "towards a neighbouring S"}}}, "structure": {"cell": {"a": 6.804, "b": 11.72, "c": 8.138, "beta": 106.76}, "sites": [["Rb", "4g", 0, 0.1712, 0], ["Y", "4h", 0, 0.3329, 0.5], ["Sn", "2c", 0, 0, 0.5], ["S", "4i", 0.2489, 0, 0.3138], ["S", "8j", 0.2242, 0.1582, 0.6886]], "relaxed_in": "r²SCAN+rVV10", "starting_structure": "a calculated one from the Alexandria database"}, "ground_state": {"method": "r²SCAN+rVV10", "program": "dft", "energy_above_hull_meV_per_atom": 25, "magnetic_order": "none"}, "notes_on_the_results": {"notes": ["By Löwdin's projections, Sn's valence shell holds 1.14 s and 1.95 p electrons, of which the p orbital along the axis of Vzz holds 0.66 electrons, and the two across it 0.64 each on average. These counts move charge from anions to cations, so they compare only between sites with like neighbours, and to about 0.03 electron. In our tests an imbalance of under 0.2 electron followed the gradient poorly. In a few test crystals an s electron was worth about +3.6 mm/s of shift, and a p electron −0.4."]}, "run_times": {"this_property": ["r²SCAN+rVV10 single point with electric field gradients (11 atoms, 135 k-points): 7 s on 16 vCPUs (Intel Xeon).", "r²SCAN+rVV10 single point (11 atoms, 135 k-points): 12 s on 16 vCPUs (Intel Xeon).", "Together these used 5.1 vCPU-minutes."]}}